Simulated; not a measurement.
{"formula": "Ir3Zn", "space_group": "I4/mmm", "property": "orbital make-up of the electronic states", "method": {"name": "r²SCAN, with Löwdin's projections of the states", "program": "our DFT code", "known_error": "In our tests on 61 crystals, our DFT code and VASP agreed within 0.05 eV on a centre and 1 point on a share nine times in ten, but another choice of orbitals often changes a share by 10 to 60% of itself, and typically moves a centre by 0.1 eV, or by 0.3 for an early metal's d and 0.7 for a metal's p."}, "notes": ["Our DFT code projects the states on free atoms' orbitals, made orthogonal by Löwdin's method, and our own script averages over energy, so counts and shares are approximate.", "A shell's centre is the mean energy of the middle 80% of its filled states, over all its element's atoms, and its marks are the means around their 10% and 90% points. Its count includes its share of the bonds, so a formally empty shell has one too.", "In our tests against measurement (in arXiv:1505.05245 and arXiv:2007.11150), r²SCAN put the d states of Zn and Cd 1.6 to 3.2 eV too high.", "Energies are from the Fermi level, and states are counted down to −12 eV, or −17 for Zn 3d. A shell may have gaps between its marks, so its centre is a mean and needn't be a level. Weight in a distant band can pull a mark far out, and the centre too.", "Densities of states are of both spins, and are converged to about 5%, except beside narrow peaks and in dips. Those at the Fermi level are averaged over about 0.1 eV, so beside a steep edge they take in its tail.", "The rest of the states lies in shells that aren't named, such as most elements' outer s, or in no orbital, as between the atoms. Most metals' empty p shells aren't projected on, so their neighbours' counts and shares take in part of that weight.", "These states are calculated without spin–orbit coupling, which would split Ir 5d."], "values": {"filled_shells": {"Ir 5d": {"electrons_per_atom": 8.0, "centre_eV": -3.34, "lower_mark_eV": -6.3, "upper_mark_eV": -0.7}, "Zn 3d": {"electrons_per_atom": 9.9, "centre_eV": -7.36, "lower_mark_eV": -7.8, "upper_mark_eV": -5.8}}, "states_at_the_fermi_level_per_eV_per_atom": 0.5, "mean_states_per_eV_per_atom_in_ranges_from_the_fermi_level": {"−1.5 to 0 eV": 1.06, "−0.3 to 0 eV": 0.65, "0 to 0.3 eV": 0.45, "0 to 1.5 eV": 0.7}, "shares_at_the_fermi_level_percent": {"Ir 5d": 88, "Zn 3d": 1, "the rest": 11}, "states_at_the_fermi_level_per_eV_per_atom_of_its_element": {"Ir 5d": 0.58, "Zn 3d": 0.02}}, "structure": {"cell": {"a": 3.839, "c": 7.585}, "sites": [["Ir", "2a", 0, 0, 0], ["Ir", "4d", 0, 0.5, 0.25], ["Zn", "2b", 0, 0, 0.5]], "relaxed_in": "r²SCAN", "starting_structure": "a calculated one from the Alexandria database"}, "ground_state": {"method": "r²SCAN", "program": "our DFT code", "energy_above_hull_meV_per_atom": 41, "magnetic_order": "none"}, "notes_on_the_results": {"notes": ["Within 1.5 eV of the Fermi level the density of states, per eV and atom and averaged over about 0.1 eV, is highest (1.44) at −1.00 eV. It stays above half of that from −1.88 to −0.23 eV, which reaches beyond those 1.5 eV. Within 1.5 eV of the Fermi level it is lowest (0.42) at +0.40 eV.", "The remaining notes are on the crystal's structure and ground state.", "The crystal lies 41 meV per atom above another structure of this formula, one from OQMD in space group Imm2."]}, "run_times": {"this_property": ["Our DFT code, r²SCAN single point with density of states (4 atoms, 10×10×10 k-mesh, 19×19×19 k-mesh for the density of states): 16 s on 4 vCPUs (AMD EPYC)."]}}